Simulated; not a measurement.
{"formula": "CaBiGaB2O7", "space_group": "Cmm2", "property": "Seebeck coefficient against doping and temperature", "of": {"carriers": "holes"}, "method": {"name": "Boltzmann equation at a constant relaxation time, on r²SCAN's bands with spin–orbit coupling", "program": "The DFT code and BoltzTraP2 26.3.1", "known_error": "In our only tests with gaps over 1 eV in r²SCAN, on three oxides and TiCoSb, whose gaps reach 2.2 eV, it fell short of all 14 measured coefficients, typically by a third."}, "notes": ["BoltzTraP2 interpolated the bands from 98 k-points that symmetry leaves distinct, and misses further points near the edges by about 1 meV.", "Each mass is that of one parabolic band with as many holes and the same conductivity or Seebeck coefficient.", "The values without an axis are for grains of all orientations side by side.", "While one sign of carrier conducts, the coefficient depends on how the relaxation time changes with energy, and not on its length. The second set of values has scattering in proportion to the density of states, which in doped crystals missed measurements by more, nearly always falling short, and sometimes had the wrong sign.", "Doping only moves the Fermi level in the static crystal's bands, which is crude at 10²¹ per cm³. Phonon drag and polarons are left out, and whether the crystal can be so doped or so heated isn't calculated.", "The remaining notes are on the crystal's structure and ground state.", "With spin–orbit coupling a gap in r²SCAN is usually too narrow, so it needn't be nearer the real one than the gap without."], "caution": "Some of these results are doubtful; see the notes after them.", "structure": {"cell": {"a": 10.483, "b": 10.482, "c": 4.794}, "sites": [["Ca", "4e", 0, 0.1622, 0], ["Bi", "4d", 0.3326, 0, 0.0084], ["Ga", "4c", 0.25, 0.25, 0.5054], ["B", "4d", 0.1311, 0, 0.4488], ["B", "4e", 0, 0.3646, 0.5611], ["O", "2a", 0, 0, 0.3476], ["O", "2b", 0, 0.5, 0.6568], ["O", "4d", 0.1448, 0, 0.7445], ["O", "4e", 0, 0.3501, 0.2695], ["O", "8f", 0.1146, 0.3068, 0.7131], ["O", "8f", 0.1923, 0.1141, 0.2986]], "relaxed_in": "r²SCAN", "starting_structure": "a calculated one from the Materials Project"}, "values": {"net_doping_per_cm3": [1e+18, 1e+19, 1e+20, 1e+21], "seebeck_coefficient_microvolt_per_K": {"300 K": [656, 458, 264, 96], "600 K": [753, 555, 358, 170], "900 K": [798, 600, 402, 207]}, "seebeck_coefficient_with_scattering_by_density_of_states_microvolt_per_K": {"300 K": [589, 391, 198, 25], "600 K": [696, 498, 301, 118], "900 K": [778, 580, 383, 201]}, "seebeck_coefficient_by_axis_microvolt_per_K": {"a": {"300 K": [715, 517, 326, 162], "600 K": [802, 604, 406, 210], "900 K": [828, 630, 432, 232]}, "b": {"300 K": [657, 459, 264, 90], "600 K": [757, 559, 362, 176], "900 K": [806, 607, 410, 216]}, "c": {"300 K": [644, 446, 251, 77], "600 K": [731, 533, 335, 144], "900 K": [777, 578, 380, 185]}}, "conductivity_over_relaxation_time_1e18_per_ohm_m_s": {"300 K": [0.0074, 0.073, 0.71, 4.9], "600 K": [0.0038, 0.038, 0.37, 3.0], "900 K": [0.0025, 0.025, 0.25, 2.2]}, "conductivity_over_relaxation_time_by_axis_1e18_per_ohm_m_s": {"a": {"300 K": [0.0025, 0.025, 0.25, 2.5], "600 K": [0.002, 0.02, 0.2, 1.9], "900 K": [0.0016, 0.016, 0.16, 1.5]}, "b": {"300 K": [0.0078, 0.077, 0.75, 5.2], "600 K": [0.004, 0.04, 0.39, 3.2], "900 K": [0.0027, 0.027, 0.27, 2.4]}, "c": {"300 K": [0.012, 0.12, 1.1, 7.0], "600 K": [0.0053, 0.052, 0.51, 3.9], "900 K": [0.0031, 0.031, 0.31, 2.6]}}, "fermi_level_below_the_valence_band_top_eV": {"300 K": [-0.14, -0.08, -0.02, 0.07], "600 K": [-0.35, -0.23, -0.11, 0.02], "900 K": [-0.58, -0.41, -0.23, -0.04]}, "conductivity_mass_in_electron_masses": {"300 K": [3.8, 3.8, 4.0, 5.7], "600 K": [7.5, 7.5, 7.7, 9.4], "900 K": [11, 11, 12, 13]}, "seebeck_mass_in_electron_masses": {"300 K": [3.5, 3.5, 3.5, 3.4], "600 K": [3.7, 3.7, 3.7, 3.7], "900 K": [3.5, 3.5, 3.5, 3.4]}, "highest_power_factor_over_relaxation_time_1e10_W_per_m_K2_s": {"300 K": 6.2, "600 K": 8.7, "900 K": 9.3}, "doping_at_that_power_factor_per_cm3": {"300 K": 3e+20, "600 K": 8e+20, "900 K": 1e+21}, "seebeck_coefficient_at_that_power_factor_microvolt_per_K": {"300 K": 171, "600 K": 187, "900 K": 207}, "gap_of_these_bands_eV": 3.52}, "ground_state": {"method": "r²SCAN", "program": "dft", "energy_above_hull_meV_per_atom": 2, "magnetic_order": "none"}, "notes_on_the_results": {"notes": ["The bands have a gap of 3.52 eV, against a gap of 4.17 eV without spin–orbit coupling.", "Within 0.3 eV of their top, the valence bands have maxima at Γ (one valley), at the zone-boundary point k = (0.5, 0.5, 0) (one valley, 0.18 eV lower) and at the zone-boundary point k = (1, 0, 0.5) (one valley, in one spin–orbit branch, 0.19 eV lower). Here k is in the reciprocal axes of the conventional cell. Valleys with a barrier of under 15 meV between them count as one. Where the coupling parts the spins, a valley that is named for a point may lie beside it.", "The highest power factor is sought among the dopings of 10¹⁷ to 10²¹ per cm³ that give the coefficient the carriers' own sign, and leave the Fermi level within 0.5 eV of the gap. At 900 K it is still rising at one of those limits.", "The remaining notes are on the crystal's structure and ground state.", "Without spin–orbit coupling, a wide gap in r²SCAN of an oxide of Bi is typically within about 10% of the measured edge of absorption."]}, "run_times": {"this_property": ["r²SCAN+SOC single point with band energies, 3 runs (24 atoms, 45 k-points): from 18 s (bands at 4 k-points) to 88 s (bands at 100 k-points) on 16 vCPUs (AMD EPYC), summing to 2.5 min.", "BoltzTraP2, band interpolation and Boltzmann transport (24 atoms, 20 bands, 98 irreducible k-points): 8 s on 4 vCPUs (AMD EPYC).", "BoltzTraP2, band interpolation and search for valleys (24 atoms, 20 bands, 98 irreducible k-points): 2 s on 4 vCPUs (AMD EPYC).", "Together these used 41 vCPU-minutes."]}}